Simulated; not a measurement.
{"formula": "Sr2FeNpO6", "space_group": "P2_1/c", "property": "relaxed structure and formation energy", "method": {"name": "r²SCAN+U (U = 2.5 eV on Fe)", "program": "dft", "known_error": "On oxides and halides with a U in our tests, it missed measured formation enthalpies by 0.03 eV per atom and volumes by 1% on average."}, "notes": ["A learned potential took the relaxation's first steps, and DFT finished it. No distortion of lower symmetry was looked for, except any that an order of spins or orbitals brings, so the crystal may be unstable against one.", "The values with spin–orbit coupling rest on a further run, with no atom moved and the spins started along c. All the others leave it out. With Pa to Cm we haven't tested the coupling's effect on the formation energy against measurement, and it can differ much between functionals and between programs.", "The hull is built from a list of measured and predicted phases of these elements, in the same method. Most of those were relaxed by a learned potential and then loosely by DFT, which in a few left the potential's cell as it was.", "The energies of the metals with a U, and of O₂, F₂ and Cl₂, each have a shift that is fitted to measured formation enthalpies.", "A label such as O1 counts that element's sites, in the structure's order.", "Our list of phases has no other structure of this formula, so none was compared.", "A partly filled 5f shell has several states in r²SCAN, and a calculation can end in one that is up to 0.1 eV per atom above the lowest, with another gap and another ranking of the magnetic orders.", "The moments on neptunium are the spins alone, without the orbital moment, which opposes the spin and is usually as large or larger. The real moments on neptunium, and their order, may be quite different, or they may vanish.", "Neptunium has no stable isotope, so this crystal is radioactive.", "With spin–orbit coupling a gap in r²SCAN+U is usually too narrow, so it needn't be nearer the real one than the gap without.", "r²SCAN+U can choose the wrong magnetic order, or give one to a crystal that really has none."], "caution": "Some of these results are doubtful; see the notes after them.", "structure": {"cell": {"a": 5.823, "b": 5.872, "c": 9.952, "beta": 125.77}, "sites": [["Sr", "4e", 0.2429, 0.0376, 0.7491], ["Fe", "2a", 0, 0, 0], ["Np", "2d", 0.5, 0, 0.5], ["O", "4e", 0.1813, 0.2045, 0.4616], ["O", "4e", 0.2571, 0.7194, 0.4608], ["O", "4e", 0.3209, 0.0178, 0.2461]], "relaxed_in": "r²SCAN+U (U = 2.5 eV on Fe)", "before_relaxation": {"source": "a calculated one from the Alexandria database", "space_group": "P2_1/c", "cell": {"a": 5.868, "b": 5.943, "c": 10.045, "beta": 125.64}, "sites": [["Sr", "4e", 0.2421, 0.0402, 0.749], ["Fe", "2a", 0, 0, 0], ["Np", "2d", 0.5, 0, 0.5], ["O", "4e", 0.1792, 0.2013, 0.4604], ["O", "4e", 0.2586, 0.7189, 0.4589], ["O", "4e", 0.3265, 0.0208, 0.2486]]}}, "values": {"formation_energy_eV_per_atom": -3.007, "energy_above_hull_meV_per_atom": 9, "band_gap_eV": 1.14, "gap_is_direct": false, "least_direct_gap_eV": 1.34, "density_g_per_cm3": 6.79, "volume_Å3_per_atom": 13.8, "magnetic_order": "ferromagnetic", "kind_of_order_is_decided_in_this_method": true, "net_moment_μB_per_formula_unit": 5.0, "formation_energy_with_spin_orbit_eV_per_atom": -3.036, "band_gap_with_spin_orbit_eV": 0.95, "dimensions_of_bonding": 3, "is_polar": false, "nearest_neighbours_Å": {"Fe–O": 2.04, "Np–O": 2.05, "Sr–O": 2.53}, "neighbours": {"Sr": "10 O (8 at 2.53 to 2.85 and 2 at 3.30 to 3.33 Å) [2 more O at 3.46 to 3.47 Å]", "Fe": "6 O (2 at 2.04 and 4 at 2.18 Å) [FeO₆ octahedron]", "Np": "6 O (2 at 2.05, 2 at 2.06 and 2 at 2.10 Å) [NpO₆ octahedron]", "O1": "1 Np at 2.05 Å, 1 Fe at 2.18 Å and 3 Sr (1 at 2.54, 1 at 2.79 and 1 at 2.84 Å)", "O2": "1 Np at 2.06 Å, 1 Fe at 2.18 Å and 3 Sr (1 at 2.55, 1 at 2.79 and 1 at 2.85 Å)", "O3": "1 Fe at 2.04 Å, 1 Np at 2.10 Å and 4 Sr (2 at 2.53 to 2.65 and 2 at 3.30 to 3.33 Å)"}, "shortest_distances_of_other_pairs_Å": {"Sr–Fe": 3.38, "Sr–Np": 3.39}, "lowest_mixture_of_other_formulas": [{"formula": "Sr2Np2O7", "space_group": "P2_1/m", "share_of_atoms": 0.55, "formation_energy_eV_per_atom": -3.509, "structure_is_by_analogy": true}, {"formula": "Sr2Fe2O5", "space_group": "Ima2", "share_of_atoms": 0.45, "formation_energy_eV_per_atom": -2.415}], "energy_above_that_mixture_meV_per_atom": 9}, "notes_on_the_results": {"notes": ["Through its 10 O, Sr shares faces with 2 Sr, 2 Fe and 2 Np, edges with 4 Sr, 2 Fe and 2 Np, and corners with 8 Sr. Through its 6 O, Fe shares faces with 4 Sr, edges with 4 Sr, and corners with 6 Np. Through its 6 O, Np shares faces with 4 Sr, edges with 4 Sr, and corners with 6 Fe.", "The formation energy is relative to fcc Sr (ferromagnetic in r²SCAN, unlike the real metal; the moments lower that metal by about 8 meV per Sr atom), Fe's fitted energy, α-Np and O₂'s fitted energy.", "Occupations of the d shells' natural orbitals, out of 1 for each spin, with U = 2.5 eV on Fe: Fe, majority 1.00 × 2, 0.99, 0.98, 0.97 and minority 0.96, 0.15, 0.09, 0.04 × 2.", "The electrons with a U may settle in several states, and this is the lowest that a search found in this cell.", "The band gap runs from the top of the valence bands at the zone-boundary point k = (0.5, 0.5, −0.5) in the minority spin to the bottom of the conduction bands at Γ in the other. The least direct gap within one spin lies at a point near k = (0.5, 0.43, 0). r²SCAN puts the filled 5f levels of neptunium too high and the empty ones too low, so the real gap may be much wider than r²SCAN's, as it was by 1.5 to 2 eV in our tests of three dioxides. Here k is in the reciprocal axes of the conventional cell."]}, "run_times": {"relaxation_and_ground_state": ["The learned potential PET-OMat, first guess at the structure, which DFT may not use (20 atoms): 8 s on 4 vCPUs (AMD EPYC).", "r²SCAN+U single point, 12 runs (20 atoms): from 16 s (24 k-points, light settings) to 12 min (36 k-points, spin-polarised) on 4 vCPUs, summing to 23 min.", "r²SCAN+U single point, 15 runs (spin-polarised): from 22 s (40 atoms, 12 k-points, light settings) to 3.1 min (80 atoms, 6 k-points, light settings) on 16 vCPUs (Intel Xeon), summing to 19 min.", "r²SCAN+U search for the lowest filling of the orbitals, 3 runs (20 atoms, 8 k-points, spin-polarised, light settings): 18 s to 2.7 min each on 4 vCPUs (AMD EPYC), summing to 4.4 min.", "r²SCAN+U relaxation, 3 runs (spin-polarised): from 4.2 min (20 atoms, 36 k-points, 9 steps) to 5.0 min (40 atoms, 16 k-points, 5 steps) on 16 vCPUs (Intel Xeon), summing to 14 min.", "r²SCAN+U single point with band energies, 4 runs (20 atoms, spin-polarised): from 27 s (24 k-points, bands at 18 k-points) to 2.0 min (150 k-points, bands at 98 k-points) on 16 vCPUs (Intel Xeon), summing to 4.4 min.", "r²SCAN+U+SOC single point with band energies, 2 runs (20 atoms, 24 k-points): 2.6 min (bands at 18 k-points) and 6.1 min (with a search for the band edges over many further k-points) on 16 vCPUs.", "Together these used 14 vCPU-hours."]}}